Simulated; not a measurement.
{"formula": "K6ZnO4", "space_group": "P6_3mc", "property": "band gap", "method": {"name": "HSE06, without phonons or spin–orbit coupling, but for the values that name the coupling", "program": "dft", "known_error": "In our tests on 31 oxides and halides of Zn, Cd, Ga, In, Ge, Sn or Sb, HSE06's gap was nearly always narrower than the measured one, by 0.55 eV on average."}, "notes": ["HSE06's band edges were sought on its k-mesh, at points where the ground state's bands lie at or near their edges, and where its own levels pointed to a narrower gap. So a place that symmetry doesn't fix is usually taken from those bands, and is only rough.", "Coordinates of k are in the reciprocal axes of the conventional cell."], "values": {"band_gap_eV": 3.04, "gap_type": "indirect, but nearly direct", "valence_top_at": "near k = (0.2, 0.07, 0)", "conduction_bottom_at": "Γ", "least_direct_gap_eV": 3.05, "least_direct_gap_at": "Γ", "band_gap_with_spin_orbit_eV": 3.03}, "structure": {"cell": {"a": 8.417, "c": 6.551}, "sites": [["K", "6c", 0.1456, 0.8544, 0], ["K", "6c", 0.465, 0.535, 0.3274], ["Zn", "2b", "1/3", "2/3", 0.7172], ["O", "2b", "1/3", "2/3", 0.0247], ["O", "6c", 0.2002, 0.7998, 0.6174]], "relaxed_in": "r²SCAN", "starting_structure": "a calculated one from the Alexandria database"}, "ground_state": {"method": "r²SCAN", "program": "dft", "energy_above_hull_meV_per_atom": 0, "band_gap_eV": 2.11, "magnetic_order": "none"}, "notes_on_the_results": {"notes": ["At their nearest, the two edges' k-points lie 0.21 Å⁻¹ apart.", "The gap with spin–orbit coupling is HSE06's, less the 0.01 eV that the coupling takes from the gap in r²SCAN on this structure."]}, "run_times": {"this_property": ["HSE06 single point with band energies (22 atoms, 36 k-points, bands at 4 k-points): 1.8 min on 16 vCPUs (Intel Xeon).", "r²SCAN+SOC single point with band energies (22 atoms, 36 k-points, with a search for the band edges over many further k-points): 64 s on 16 vCPUs (AMD EPYC).", "Together these used 45 vCPU-minutes.", "Of these, the runs added for a study of the band edges with spin–orbit coupling (methods run: r²SCAN+SOC) used 17 vCPU-minutes.", "A calculation may also rest on runs that weren't added for it."]}}